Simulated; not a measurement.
{"formula": "FrPbBi", "space_group": "Imm2", "property": "refractive index and optical absorption", "method": {"name": "r²SCAN with spin–orbit coupling, by independent particles, with the shift that would give HSE06's gap without the coupling, and without excitons, local fields or phonons", "program": "dft", "known_error": "In our tests it missed 15 measured gaps of compounds of Tl, Pb or Bi by 0.4 eV on average, mostly too low, and eight refractive indices were 4% too high."}, "notes": ["Each transition is smeared by 0.1 eV, which limits how well an onset is placed.", "The remaining notes are on the crystal's structure and ground state.", "Nearly all the compounds of Fr from which the hull is built are copies of like elements' compounds, so a missing competing phase is likelier than usual.", "The ground state's two gaps alone don't show whether spin–orbit coupling has inverted the bands.", "Without spin–orbit coupling, the gap in r²SCAN+rVV10 of a compound of Pb, Bi or Po can be far wider than the real one, as it is in PbTe and Bi₂Te₃."], "caution": "Some of these results are doubtful; see the notes after them.", "structure": {"cell": {"a": 7.042, "b": 7.299, "c": 10.156}, "sites": [["Fr", "2a", 0, 0, 0], ["Fr", "2b", 0, 0.5, 0.2528], ["Pb", "4d", 0, 0.2143, 0.6051], ["Bi", "4c", 0.216, 0, 0.3874]], "relaxed_in": "r²SCAN+rVV10", "starting_structure": "a guess, made by putting other elements into another crystal's structure, with its cell estimated from like compounds, by learned potentials and a fit to DFT's volumes"}, "values": {"refractive_index_at_long_wavelengths": 3.75, "electronic_permittivity": 14.0, "refractive_index_at_589_nm": 3.38, "refractive_index_at_589_nm_by_polarisation": {"along a": 3.37, "along b": 3.34, "along c": 3.47}, "birefringence_at_long_wavelengths": 0.228, "birefringence_at_589_nm": 0.136, "abbe_number": null, "onset_of_direct_absorption_at_1_per_μm_eV": 0.95, "onset_above_band_gap_eV": 0.29, "onset_of_direct_absorption_at_10_per_μm_eV": 1.24, "direct_absorption_at_589_nm_per_μm": 56, "efficiency_of_an_ideal_solar_cell_0.5_μm_thick_by_direct_absorption_percent": 18.4}, "ground_state": {"method": "r²SCAN+rVV10", "program": "dft", "energy_above_hull_meV_per_atom": 0, "magnetic_order": "none"}, "notes_on_the_results": {"notes": ["Every transition is moved up by 0.20 eV, which without the coupling would make the least direct gap 0.82 eV, as in HSE06. The coupling narrows r²SCAN's least direct gap by 0.12 eV, to 0.50 eV, which the shift makes 0.70 eV. It narrows r²SCAN's band gap by 0.08 eV, and the same change turns the 0.74 eV in HSE06 into 0.66 eV.", "The polarisations' onsets lie close together: their spread, from where one reaches 1 per μm to where all do, is 0.07 eV.", "Up to 8 eV, the mean ε₂, smoothed by 0.1 eV, has a peak of 19 at 2.0 eV.", "Light of 589 nm lies above the direct gap, so the index there is the real part of a complex one, which we haven't tested and which can change fast with the wavelength. The mean index doesn't rise from 656 nm to 486, where it is 4.28 and 2.68, so it has no Abbe number.", "Sunlight (AM1.5G) offers 61.1 mA/cm² above the band gap of 0.66 eV, of which a film 500 nm thick on a mirror, with no reflection at its front, absorbs 52.1. With only the radiative loss of a perfect absorber with that gap, a film's efficiency would be 18.4%.", "Without the coupling, by the same functional and shift, absorption would reach 1 per μm at 1.19 eV, which is 0.45 eV above its band gap of 0.74 eV; the spread between polarisations would be 0.46 eV; at 589 nm the absorption would be 67 per μm and the index 4.66; a film's efficiency would be 19.1%.", "The coupling could be strong enough here to have inverted the bands, which this crystal's symmetry wouldn't show. If it has, this isn't an ordinary insulator's spectrum.", "The onsets share the error of HSE06's gap. In our tests on 27 semiconductors to which it gave under 1 eV, HSE06 missed the measured gap by 0.2 eV on average."]}, "run_times": {"this_property": ["r²SCAN single point, 2 runs (6 atoms): 14 s (48 k-points) and 26 s (144 k-points) on 4 vCPUs (Intel Xeon).", "r²SCAN single point with band energies, 3 runs (6 atoms, 108 k-points): from 26 s (bands at 15 k-points) to 91 s (bands at 97 k-points) on 4 vCPUs (Intel Xeon), summing to 2.5 min.", "HSE06 single point with band energies, 2 runs (6 atoms, 4×4×4 k-mesh): 13 s (bands at 1 k-point) and 35 s (bands at 3 k-points) on 16 vCPUs (Intel Xeon).", "r²SCAN+SOC single point with band energies (6 atoms, 72 k-points, with a search for the band edges over many further k-points): 3.5 min on 16 vCPUs (Intel Xeon).", "r²SCAN+SOC ground state and band symmetries (6 atoms, 4×4×4 k-mesh): 39 s on 16 vCPUs (Intel Xeon).", "r²SCAN+SOC single point with independent-particle optics (6 atoms, 5×5×5 k-mesh, 15×15×15 k-mesh for the optics, 88 empty bands): 38 min on 32 vCPUs (Intel Xeon).", "r²SCAN single point with independent-particle optics (6 atoms, 5×5×5 k-mesh, 15×15×15 k-mesh for the optics, 44 empty bands): 4.7 min on 16 vCPUs (Intel Xeon).", "r²SCAN single point with independent-particle optics (6 atoms, 5×5×5 k-mesh, 44 empty bands, k·p interpolation between the k-points): 4.5 min on 4 vCPUs (Intel Xeon).", "Together these used 24 vCPU-hours."]}}